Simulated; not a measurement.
{"reaction": "[YF(H₂O)₇]²⁺ + F⁻ ⇌ [YF₂(H₂O)₆]⁺ + H₂O", "what": "Binding of F⁻, to give Y(III) with 2 × fluoride, at a net charge of +1", "ligand": {"name": "fluoride", "as_a_neutral_molecule": "HF", "SMILES_without_its_movable_protons,_and_with_its_donors_numbered": "[F-:1]"}, "about": "An equilibrium in water at 25 °C and infinite dilution, of the sort that decides what wet etches, cleans and polishes dissolve and keep in solution. A complex here has one central atom, and is given in its lowest form found, with whatever number of bound waters that has. Ions and ligands are crossed to fill series, so many of these species would really precipitate, polymerise or react further, or form too slowly to be seen, and none of that is considered.", "series": ["Binding of F⁻, to give M(III) with 2 × fluoride, at a net charge of +1", "Binding of L, with a charge of −1, to give Y(III) with 2 × L, at a net charge of +1", "Binding of F⁻, to give Y(III) with n × fluoride, at a net charge of +3 − n"], "method": {"solvent": "There are two models of the water, both inside a continuum. The fuller one gives each solute 12 explicit outer waters, beyond any that are bound to its centre. The other has no outer waters. The continuum has no hydrogen bonds, and hydrates small or highly charged ions too weakly, so without outer waters a reaction that neutralises charge is often too favourable by many powers of ten.", "structures": "The learned potential OrbMol-v2, with a cheap continuum and corrections from DFT, searched the number of bound waters, the donors, the protons' places, the shape and the conformation. The lowest forms were then relaxed in B3LYP-D4 by PySCF, in C-PCM water with SMD's radii, with def2-SVP on H to F, def2-TZVP on heavier atoms (less the main groups' f functions), and diffuse functions on N, chalcogens and halogens. They were ranked by their free energy in ωB97M-V, the main method, less 8 kJ/mol for each bound water, which is our estimate of its gain from outer waters. The lowest was given outer waters, as were any close second and any likely form with one or two more bound waters, which may last only among outer ones. The lowest of those was then taken, by that method and the potential's vibrations, or by DFT's own where those were in doubt. It's used in every method. The model with no outer waters uses the form from which that cluster was begun, which needn't be its own lowest. Except under its clusters, a species is described below as it is with no outer waters.", "outer_waters": "The learned potential searched about 250 arrangements of the outer waters on that form, and B3LYP-D4 relaxed the whole of the likeliest cluster in which the solute keeps its protons and ligands. Its vibrations are from one-sided differences of DFT's forces, less the potential's estimate of their anharmonic error. A solute X has the chemical potential of X(H₂O)₁₂, less that of (H₂O)₁₂ at a twelfth of the liquid's concentration. One minimum so stands for the liquid's many arrangements. Bound waters may come off as it relaxes, which leaves more than 12 outer ones, and those further ones are subtracted at water's own chemical potential. The solute's conformation isn't searched again among the waters, so it may keep an inner hydrogen bond that they would really open. A free ligand, or an ion with only water's ligands, usually has the mean of two or three independent searches. Any CCSD(T) value with outer waters is ωB97M-V's, plus what CCSD(T) changes in the reaction without them, in which each proton is for this counted as H₃O⁺ less H₂O. There is none if a species has another form among the waters.", "free_energies": "All methods share the terms for nuclear motion: a rigid rotor with B3LYP-D4's unscaled harmonic vibrations, from differences of its forces, with Grimme's free-rotor entropy for modes under about 100 cm⁻¹. Small imaginary wavenumbers, which waters' nearly free turns often give, count as real. The terms include the spin's multiplicity and the symmetry number, which for a complex and its clusters is that of its donors on the nearest ideal polyhedron, halved if it's chiral and its ligand isn't. A linear complex has the whole molecule's, if that is larger. Other forms, conformers and orbital degeneracy aren't counted. Solutes are at 1 mol/L, and water is the pure liquid.", "energies": "Final energies are single points by PySCF, in the def2-TZVPD basis with density fitting, in SMD's continuum of water at 25 °C, with SMD18's radii for Br and I and at least 2 Å for each metal. Elements past Kr have def2's scalar-relativistic core potentials, and there is no other relativity, no spin–orbit coupling and no counterpoise correction. The second continuum is C-PCM, with 1.2 times the van der Waals radii (1.32 Å for H, and at least 2.4 Å for metals) and no surface tensions. The values in a vacuum are on the same structures. There most ions with two or more negative charges don't bind their last electrons, which only the basis holds in. CCSD(T) is a composite estimate of its basis limit in a vacuum, with ωB97M-V's solvation energy added: Hartree–Fock in quadruple zeta, MP2's correlation extrapolated from triple and quadruple zeta (both by PySCF), and Psi4's DLPNO-CCSD(T) less its local MP2 in triple zeta, with its normal cut-offs, but for a tight one on pairs and looser ones on triples. The bases are jun-cc-pV(n+d)Z for H, B to F and Al to Cl, cc-pwCVnZ for the d block, and aug-cc-pwCVnZ less its highest diffuse shell for the heavier p block, with core potentials from Cu on. The d block's outer cores and the heavier p block's d shells are correlated, and other cores are frozen. On 14 small reactions of ours, the local approximation was 0.014 eV (0.6% of their mean size) from canonical CCSD(T) on average, and at most 0.04 eV (3%), and bound every complex a little too weakly.", "water": "With outer waters, a water molecule's chemical potential is the step from (H₂O)₁₂ to (H₂O)₁₃, by the means of about 16 searches of each. Without them, it's that of one molecule in the continuum, at 55.34 mol/L.", "properties": "Charges, spins and Wiberg's bond orders are of ωB97M-V's orbitals in SMD, in intrinsic atomic orbitals that are built on the free atoms' Hartree–Fock orbitals. The frontier levels are that calculation's too, where the lowest empty one is often a diffuse state, and the dipole is about the centre of mass.", "tests": "Of 464 species that were searched again with twice the starts, 13 came out over 14 kJ/mol lower with outer waters, which is 2.5 powers of ten in a constant, and 13 as much higher. The largest fall was 25 kJ/mol. Of 925 searches of outer waters on ions that had several, 1 ended over 25 kJ/mol above their middle one, or the lower of two. Such a stray is left out, but wouldn't be noticed in a complex with a ligand, which nearly always has only one. In 189 reactions with no outer waters, ωB97M-V/def2-QZVPPD was 2.9 kJ/mol from the main method on average (4.2% of their free energies' mean size). In 189 reactions with no outer waters, ωB97M-V by Psi4 was 0.9 kJ/mol from the main method on average (1.3% of their free energies' mean size).", "runs": "The runs below include those on rival forms, whose warnings needn't apply to the forms that are used."}, "results": [{"model": "with 12 outer waters", "equation": "[YF(H₂O)₇]²⁺ + F⁻ ⇌ [YF₂(H₂O)₆]⁺ + H₂O", "known_error": "Against 553 binding constants that were measured, or follow from measured constants, ωB97M-V's values with 12 outer waters were 2.5 powers of ten off on average (50% of their mean size), with a mean error of +1.8. The other methods' average misses were: PBE0-D3(BJ) 3.3, r²SCAN-D4 2.9, CCSD(T) 2.5 (on 131). Between like-charged cases that differ only in the ion or the ligand, the 2741 changes were off by 67% of their measured mean size, and 92% of the 1754 of a power of ten or more had the right sign. Within one oxidation state, the 2708 changes were off by 67% of their measured mean size, and 92% of the 1736 of a power of ten or more had the right sign. The check of ωB97M-V, whose marks were 2 powers of ten, 50% and 85%, was missed. For the 270 with a ligand that we class, like this one, as binding by one donor, the mean error was +0.3, with a standard deviation of 1.9. For the 137 with this case's charges, the mean error was +1.3, with a standard deviation of 2.0. For the 5 with this ion, the mean error was +0.7, with a standard deviation of 1.1. For the 44 with this ligand, the mean error was +0.1, with a standard deviation of 1.5.", "scatter": "Independent searches of one solute's outer waters scatter by about 6 kJ/mol, which here is a standard deviation of about 1.5 in the value.", "log₁₀ K of binding": {"ωB97M-V": 2.9, "PBE0-D3(BJ)": 2.5, "r²SCAN-D4": 2.7, "CCSD(T)": 4.6}, "agreement": "The 4 methods agree in sign, and span 2.1, or 72% of ωB97M-V's value. They share the structures and the model of the water, whose errors aren't in that spread."}, {"model": "with no outer waters", "equation": "[YF(H₂O)₇]²⁺ + F⁻ ⇌ [YF₂(H₂O)₆]⁺ + H₂O", "known_error": "Against 553 binding constants that were measured, or follow from measured constants, ωB97M-V's values with no outer waters were 9.3 powers of ten off on average (185% of their mean size), with a mean error of +9.3. The other methods' average misses were: PBE0-D3(BJ) 10.0, r²SCAN-D4 10.1, LC-ωPBE-D3(BJ) 10.4, CCSD(T) 9.1 (on 188). Between like-charged cases that differ only in the ion or the ligand, the 2741 changes were off by 121% of their measured mean size, and 93% of the 1754 of a power of ten or more had the right sign. Within one oxidation state, the 2708 changes were off by 120% of their measured mean size, and 93% of the 1736 of a power of ten or more had the right sign. The check of ωB97M-V, whose marks were 2 powers of ten, 50% and 85%, was missed. For the 270 with a ligand that we class, like this one, as binding by one donor, the mean error was +6.9, with a standard deviation of 5.1. For the 137 with this case's charges, the mean error was +7.7, with a standard deviation of 4.2. For the 5 with this ion, the mean error was +8.9, with a standard deviation of 4.3. For the 44 with this ligand, the mean error was +14.4, with a standard deviation of 3.7.", "log₁₀ K of binding": {"ωB97M-V": 15.5, "PBE0-D3(BJ)": 15.5, "r²SCAN-D4": 16.8, "LC-ωPBE-D3(BJ)": 14.7, "CCSD(T)": 17.2}, "agreement": "The 5 methods agree in sign, and span 2.5, or 16% of ωB97M-V's value. They share the structures and the model of the water, whose errors aren't in that spread.", "in_another_continuum": {"ωB97M-V in C-PCM": 18.7}}], "free_energy's_parts_kJ_per_mol": {"ωB97M-V energy in a vacuum": -903.8, "ωB97M-V SMD solvation": 816.0, "B3LYP-D4 nuclear motion, with spin and symmetry": -0.5, "total with no outer waters": -88.3, "ωB97M-V change to the model with outer waters": 71.7, "total with 12 outer waters": -16.6}, "second_search": {"about": "The species were searched again, with twice the starts and other random numbers, and their outer waters once more. The record's other values are the first search's.", "equation": "[YF(H₂O)₇]²⁺ + F⁻ ⇌ [YF₂(H₂O)₆]⁺ + H₂O", "ωB97M-V's log₁₀ K of binding": {"with 12 outer waters": 2.2, "with no outer waters": 16.3}, "ωB97M-V_free_energy_above_the_first_search's_form_with_no_outer_waters_kJ_per_mol": {"[YF(H₂O)₇]²⁺": 4.0, "F⁻": 0.0, "[YF₂(H₂O)₆]⁺": -0.7}}, "species": [{"species": "[YF(H₂O)₇]²⁺", "spin": "singlet", "coordination_number": 8, "shape": "dodecahedral", "bonds_to_the_centre": [{"donor": "F", "B3LYP-D4_lengths_Å": [2.106], "ωB97M-V_bond_orders": [0.6]}, {"donor": "H₂O", "B3LYP-D4_lengths_Å": [2.406, 2.408, 2.426, 2.445, 2.451, 2.454, 2.467], "ωB97M-V_bond_orders": [0.31, 0.31, 0.29, 0.29, 0.29, 0.28, 0.27]}], "ωB97M-V_charges_e": {"Y": 1.47, "F": -0.64, "H₂O, on average": 0.17}, "most_positive_proton": {"on": "O", "ωB97M-V_charge_e": 0.434, "B3LYP-D4_bond_length_Å": 0.97}, "ωB97M-V_levels_eV": {"highest filled": -12.078, "lowest empty": 0.326}, "ωB97M-V_dipole_D": 7.3, "ωB97M-V_SMD_solvation_energy_kJ_per_mol": -932.7, "CCSD_T1_diagnostic": 0.0111, "B3LYP-D4_zero_point_energy_kJ_per_mol": 443.3, "symmetry_number": 1, "searched": {"relaxations by the learned potential": 264, "constitutions ranked by DFT": 16, "forms that DFT began to relax": 6}, "other_forms": [{"form": "[YF(H₂O)₈]²⁺", "spin": "singlet", "shape": "capped square antiprismatic", "donors": {"F": 1, "H₂O": 8}, "free_energy_above_it_with_no_outer_waters_kJ_per_mol": {"ωB97M-V": 12.6, "PBE0-D3(BJ)": 17.9, "r²SCAN-D4": 10.6, "LC-ωPBE-D3(BJ)": 20.2}}, {"form": "[YF(H₂O)₆]²⁺", "spin": "singlet", "shape": "pentagonal bipyramidal", "donors": {"F": 1, "H₂O": 6}, "free_energy_above_it_with_no_outer_waters_kJ_per_mol": {"ωB97M-V": 14.8, "PBE0-D3(BJ)": 9.6, "r²SCAN-D4": 16.9, "LC-ωPBE-D3(BJ)": 8.1}}], "forms_compared_with_outer_waters": {"about": "Each is from its own search, and as DFT left it. Their free energies are by ωB97M-V and the learned potential's vibrations, and are unsure by about 10 kJ/mol. ", "forms": [{"form": "[YF(H₂O)₇]²⁺", "spin": "singlet", "shape": "square antiprismatic", "donors": {"F": 1, "H₂O": 7}, "free_energy_kJ_per_mol": 0}, {"form": "[YF(H₂O)₈]²⁺", "spin": "singlet", "shape": "tricapped trigonal prismatic", "donors": {"F": 1, "H₂O": 8}, "free_energy_kJ_per_mol": 24}]}, "its_clusters_with_outer_waters": [{"hydrogen_bonds_given_to_the_outer_waters": 14, "hydrogen_bonds_taken_from_them": 7, "ωB97M-V_charge_on_them_e": 0.49, "B3LYP-D4_bonds_to_the_centre_Å": {"F": [2.216], "H₂O": [2.354, 2.409, 2.442, 2.454, 2.457, 2.471, 2.509]}, "ωB97M-V_chemical_potential_less_that_with_no_outer_waters_kJ_per_mol": -18.5}]}, {"species": "F⁻", "spin": "singlet", "ωB97M-V_most_negative_donor's_charge_e": -1.0, "ωB97M-V_levels_eV": {"highest filled": -10.196, "lowest empty": 3.901}, "ωB97M-V_dipole_D": 0.0, "ωB97M-V_SMD_solvation_energy_kJ_per_mol": -358.7, "CCSD_T1_diagnostic": 0.0207, "B3LYP-D4_zero_point_energy_kJ_per_mol": 0.0, "symmetry_number": 1, "its_clusters_with_outer_waters": [{"hydrogen_bonds_given_to_the_outer_waters": 0, "hydrogen_bonds_taken_from_them": 5, "ωB97M-V_charge_on_them_e": -0.36, "ωB97M-V_chemical_potential_less_that_with_no_outer_waters_kJ_per_mol": -73.5}, {"hydrogen_bonds_given_to_the_outer_waters": 0, "hydrogen_bonds_taken_from_them": 4, "ωB97M-V_charge_on_them_e": -0.35, "ωB97M-V_chemical_potential_less_that_with_no_outer_waters_kJ_per_mol": -68.4}, {"hydrogen_bonds_given_to_the_outer_waters": 0, "hydrogen_bonds_taken_from_them": 4, "ωB97M-V_charge_on_them_e": -0.33, "ωB97M-V_chemical_potential_less_that_with_no_outer_waters_kJ_per_mol": -70.5}]}, {"species": "[YF₂(H₂O)₆]⁺", "spin": "singlet", "coordination_number": 8, "shape": "dodecahedral", "bonds_to_the_centre": [{"donor": "F", "B3LYP-D4_lengths_Å": [2.124, 2.126], "ωB97M-V_bond_orders": [0.57, 0.57]}, {"donor": "H₂O", "B3LYP-D4_lengths_Å": [2.455, 2.462, 2.473, 2.482, 2.501, 2.508], "ωB97M-V_bond_orders": [0.27, 0.27, 0.27, 0.27, 0.24, 0.24]}], "ωB97M-V_charges_e": {"Y": 1.43, "F, on average": -0.66, "H₂O, on average": 0.15}, "most_positive_proton": {"on": "O", "ωB97M-V_charge_e": 0.43, "B3LYP-D4_bond_length_Å": 0.97}, "ωB97M-V_levels_eV": {"highest filled": -11.862, "lowest empty": 0.407}, "ωB97M-V_dipole_D": 15.08, "ωB97M-V_SMD_solvation_energy_kJ_per_mol": -444.6, "CCSD_T1_diagnostic": 0.0123, "B3LYP-D4_zero_point_energy_kJ_per_mol": 383.4, "symmetry_number": 1.0, "searched": {"relaxations by the learned potential": 264, "constitutions ranked by DFT": 22, "forms that DFT began to relax": 7}, "other_forms": [{"form": "[YF₂(H₂O)₅]⁺", "spin": "singlet", "shape": "pentagonal bipyramidal", "donors": {"F": 2, "H₂O": 5}, "free_energy_above_it_with_no_outer_waters_kJ_per_mol": {"ωB97M-V": 0.6, "PBE0-D3(BJ)": -4.9, "r²SCAN-D4": 2.3, "LC-ωPBE-D3(BJ)": -6.1}}, {"form": "[YF₂(H₂O)₇]⁺", "spin": "singlet", "shape": "capped square antiprismatic", "donors": {"F": 2, "H₂O": 7}, "free_energy_above_it_with_no_outer_waters_kJ_per_mol": {"ωB97M-V": 19.4, "PBE0-D3(BJ)": 24.5, "r²SCAN-D4": 16.3, "LC-ωPBE-D3(BJ)": 26.9}}], "B3LYP-D4_harmonic_wavenumbers_cm⁻¹": "43i 34 66 77 92 97 108 117 127 134 137 142 147 148 158 163 172 174 185 210 216 229 233 259 265 276 284 298 302 317 327 411 432 437 444 450 454 462 467 1549 1560 1561 1563 1572 1573 3761 3761 3762 3764 3764 3764 3839 3841 3841 3841 3842 3845", "B3LYP-D4_atoms_Å": "Y 0.000 0.000 0.000; F -0.699 -1.893 -0.668; F -1.636 0.673 1.176; O 1.814 1.123 1.215; O 0.119 -1.218 2.149; O -1.640 0.454 -1.807; O 2.032 -1.469 0.059; O -0.056 2.473 -0.373; O 1.369 0.490 -1.987; H 1.625 2.046 1.445; H 0.991 -1.516 2.452; H 0.378 2.835 -1.161; H -1.711 -0.277 -2.441; H 1.927 -0.229 -2.322; H 1.942 -2.264 -0.491; H -1.522 1.253 -2.345; H 2.147 0.709 2.026; H -0.941 2.870 -0.362; H -0.276 -0.748 2.901; H 2.882 -1.077 -0.192; H 0.903 0.843 -2.761", "forms_compared_with_outer_waters": {"about": "Each is from its own search, and as DFT left it. Their free energies are by ωB97M-V and the learned potential's vibrations, and are unsure by about 10 kJ/mol. ", "forms": [{"form": "[YF₂(H₂O)₆]⁺", "spin": "singlet", "shape": "square antiprismatic", "donors": {"F": 2, "H₂O": 6}, "free_energy_kJ_per_mol": 0}, {"form": "[YF₂(H₂O)₇]⁺", "spin": "singlet", "shape": "tricapped trigonal prismatic", "donors": {"F": 2, "H₂O": 7}, "free_energy_kJ_per_mol": 16}]}, "its_clusters_with_outer_waters": [{"hydrogen_bonds_given_to_the_outer_waters": 12, "hydrogen_bonds_taken_from_them": 7, "ωB97M-V_charge_on_them_e": 0.31, "B3LYP-D4_bonds_to_the_centre_Å": {"F": [2.206, 2.21], "H₂O": [2.42, 2.429, 2.449, 2.474, 2.495, 2.498]}, "ωB97M-V_chemical_potential_less_that_with_no_outer_waters_kJ_per_mol": -26.7}], "the_first_cluster's_B3LYP-D4_atoms_Å": "Y 0.000 0.000 0.000; F -0.457 -2.127 -0.366; F -1.356 1.091 1.362; O 1.575 1.565 1.092; O 0.120 -1.100 2.185; O -2.168 -0.042 -1.094; O 2.277 -1.020 0.001; O -0.053 2.231 -1.122; O 0.579 -0.192 -2.342; H 1.199 2.469 1.176; H 1.002 -1.456 2.429; H 0.090 2.976 -0.494; H -2.224 -0.678 -1.838; H 0.701 -1.017 -2.868; H 2.298 -1.847 -0.538; H -2.507 0.825 -1.411; H 1.907 1.332 1.997; H -0.943 2.402 -1.506; H -0.118 -0.496 2.920; H 2.931 -0.390 -0.379; H 1.207 0.478 -2.692; O 0.782 -2.564 -3.711; H 1.219 -3.019 -2.949; H 1.400 -2.624 -4.454; O 1.688 -3.356 -1.285; H 1.909 -4.248 -0.929; H 0.825 -3.089 -0.885; O 0.272 4.013 0.956; H -0.702 4.048 1.099; H 0.571 4.926 0.831; O -2.732 2.600 -1.620; H -3.243 3.120 -2.258; H -2.830 3.040 -0.742; O 2.128 2.056 -2.881; H 2.811 1.849 -2.207; H 1.367 2.358 -2.340; O 2.804 -1.617 2.601; H 2.819 -1.479 1.623; H 3.312 -2.421 2.783; O -1.902 -2.439 -2.580; H -1.188 -2.466 -3.242; H -1.404 -2.469 -1.729; O -0.441 1.079 3.902; H 0.525 1.224 3.869; H -0.772 1.299 3.003; O -2.416 3.430 0.982; H -3.095 3.639 1.641; H -2.098 2.510 1.192; O 2.412 0.907 3.585; H 3.200 1.370 3.907; H 2.694 -0.019 3.399; O 2.387 -5.872 -0.370; H 1.621 -6.421 -0.139; H 2.918 -5.845 0.442; O 3.652 1.259 -0.684; H 4.535 1.514 -0.376; H 3.020 1.556 0.014"}], "run_times": ["a search by a learned potential (OrbMol-v2, with a cheap continuum), with single points by B3LYP-D4 in C-PCM water in PySCF, 3 runs (3 to 27 atoms): 18 to 520 s each on 8 vCPUs (AMD EPYC).", "relaxation of the likeliest forms by B3LYP-D4 in C-PCM water, in PySCF, 6 runs (18 to 26 atoms): 123 to 1,431 s each on 8 vCPUs (AMD EPYC, Intel Xeon).", "a search by a learned potential (OrbMol-v2, with a cheap continuum), with single points and forces by B3LYP-D4 in C-PCM water in PySCF, 2 runs (24 to 26 atoms): 444 to 467 s each on 8 vCPUs (AMD EPYC).", "relaxation of the likeliest forms by B3LYP-D4 in C-PCM water, in PySCF (3 atoms): 17 s on 4 vCPUs (AMD EPYC).", "vibrations by B3LYP-D4 in C-PCM water, in PySCF (3 atoms): 5 s on 4 vCPUs (AMD EPYC).", "def2-TZVPD single points in PySCF, in four functionals in SMD water, and in ωB97M-V also in C-PCM and a vacuum, 19 runs (1 to 26 atoms): 8 to 1,052 s each on 4 vCPUs (AMD EPYC, Intel Xeon).", "vibrations by B3LYP-D4 in C-PCM water, in PySCF, 12 runs (18 to 26 atoms): 258 to 766 s each on 16 vCPUs (AMD EPYC, Intel Xeon).", "a search of outer waters by a learned potential (OrbMol-v2, with a cheap continuum), 12 runs (37 to 62 atoms): 264 to 1,851 s each on 32 vCPUs (AMD EPYC, Intel Xeon).", "relaxation with outer waters by B3LYP-D4 in C-PCM water, in PySCF, 12 runs (37 to 62 atoms): 219 to 1,661 s each on 16 vCPUs (AMD EPYC, Intel Xeon).", "def2-TZVPD single points in PySCF, in three functionals in SMD water, 8 runs (57 to 62 atoms): 657 to 1,300 s each on 32 vCPUs (AMD EPYC, Intel Xeon).", "vibrations with outer waters by B3LYP-D4 in C-PCM water, in PySCF, 16 runs (37 to 59 atoms): 558 to 3,040 s each on 32 vCPUs (AMD EPYC, Intel Xeon).", "single point by B3LYP-D4 in C-PCM water, in PySCF (1 atoms): 10 s on 4 vCPUs (AMD EPYC).", "def2-TZVPD single points in PySCF, in three functionals in SMD water, 4 runs (37 atoms): 484 to 528 s each on 8 vCPUs (AMD EPYC).", "a search by a learned potential (OrbMol-v2, with a cheap continuum), with single points by B3LYP-D4 in C-PCM water in PySCF, 2 runs (24 to 26 atoms): 218 to 309 s each on 16 vCPUs (AMD EPYC, Intel Xeon).", "a search by a learned potential (OrbMol-v2, with a cheap continuum), with single points and forces by B3LYP-D4 in C-PCM water in PySCF, 2 runs (24 to 29 atoms): 419 to 464 s each on 16 vCPUs (AMD EPYC)."]}